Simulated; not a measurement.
{"formula": "C4H4O3N2", "space_group": "P-1", "property": "spin–orbit splittings at the band edges", "method": {"name": "r²SCAN with spin–orbit coupling", "program": "dft", "known_error": "In our tests on 11 semiconductors with no atom heavier than tellurium, r²SCAN's split-off energies were typically 5% under the measured ones (in Carrier and Wei, arXiv:cond-mat/0403409), while its gaps are usually too narrow, and its spin splittings have had only one test against measurement (Sakano et al., arXiv:1205.3005)."}, "notes": ["The bands, and so the gap, were made self-consistent with spin–orbit coupling, with no atom moved.", "The crystal has an inversion, which with time reversal keeps every level twofold, so no band's spins are split.", "Coordinates of k are in the reciprocal axes of the conventional cell.", "The remaining notes are on the crystal's structure and ground state.", "In a crystal of molecules, the gap in r²SCAN+rVV10 was typically 35 to 45% narrower than by G₀W₀ in our tests."], "values": {"r²SCAN_gap_without_the_coupling_eV": 2.81, "r²SCAN_gap_with_the_coupling_eV": 2.81, "valence_top_at": "near k = (0.31, 0.43, −0.11)", "conduction_bottom_at": "zone-boundary point k = (0, 0.5, 0.5)", "valence_spin_splitting_meV": 0, "valence_spin_splitting_coefficient_α_eV_Å": 0, "conduction_spin_splitting_meV": 0, "conduction_spin_splitting_coefficient_α_eV_Å": 0}, "structure": {"cell": {"a": 4.482, "b": 7.031, "c": 7.173, "alpha": 88.12, "beta": 83.51, "gamma": 86.02}, "sites": [["C", "2i", 0.0495, 0.0615, 0.2032], ["C", "2i", 0.072, 0.4031, 0.2054], ["C", "2i", 0.182, 0.2199, 0.1319], ["C", "2i", 0.3181, 0.7567, 0.5954], ["H", "2i", 0.1265, 0.9191, 0.1596], ["H", "2i", 0.2738, 0.4688, 0.6146], ["H", "2i", 0.2953, 0.0468, 0.6146], ["H", "2i", 0.4946, 0.3345, 0.9662], ["O", "2i", 0.1898, 0.5541, 0.159], ["O", "2i", 0.4149, 0.2095, -0.0033], ["O", "2i", 0.4538, 0.2545, 0.5222], ["N", "2i", 0.1793, 0.5983, 0.6644], ["N", "2i", 0.1939, 0.9244, 0.663]], "relaxed_in": "r²SCAN+rVV10", "starting_structure": "a measured one from the Crystallography Open Database"}, "ground_state": {"method": "r²SCAN+rVV10", "program": "dft", "energy_above_hull_meV_per_atom": 127, "magnetic_order": "none"}, "notes_on_the_results": {"notes": ["Without the coupling, neither edge is a threefold level that lies clear of the other bands, so no split-off energy is given.", "The remaining notes are on the crystal's structure and ground state.", "Its volume ends 5% smaller than in the measured structure from which it began. The calculation leaves out thermal and zero-point expansion.", "Another structure of this formula, a measured one (COD 4505326) in space group P2_1/c, made of separate C₄H₄O₃N₂ molecules whose atoms are bonded differently, lies 24 meV per atom below the crystal."]}, "run_times": {"this_property": ["r²SCAN single point (26 atoms, 45 k-points): 8 s on 4 vCPUs (AMD EPYC).", "r²SCAN single point (26 atoms, 192 k-points): 10 s on 16 vCPUs (AMD EPYC).", "r²SCAN single point with band energies, 3 runs (26 atoms, 45 k-points): from 6 s (bands at 15 k-points) to 8 s (bands at 53 k-points) on 16 vCPUs (AMD EPYC), summing to 22 s.", "r²SCAN+SOC single point with band energies (26 atoms, 45 k-points, with a search for the band edges over many further k-points): 11 s on 16 vCPUs (AMD EPYC).", "Together these used 12 vCPU-minutes."]}}